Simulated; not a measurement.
{"formula": "InTaO4", "space_group": "P2/c", "property": "relaxed structure and ground state", "method": {"name": "r²SCAN+rVV10", "program": "dft", "spin_orbit_shift_from": {"band gap": "r²SCAN+rVV10+SOC", "formation energy": "r²SCAN+rVV10+SOC"}, "in_general": "The crystal is relaxed with density functional theory in a plane-wave PAW code, using r²SCAN+rVV10, with spin. That is r²SCAN, a meta-GGA functional, with the nonlocal rVV10 term for dispersion forces. DFT starts from a learned potential's guess (PET-MAD or PET-OMat) where that lies near the starting structure, and from the starting structure too where the guess goes far. A few collinear magnetic orders are tried wherever a moment survives, and the relaxation keeps the starting symmetry unless such an order lowers it. All this is at 0 K, for perfectly ordered crystals, without zero-point energy, spin–orbit coupling or a Hubbard U."}, "structure": {"cell": {"a": 4.832, "b": 5.779, "c": 5.154, "beta": 91.3}, "sites": [["In", "2e", 0, 0.178, 0.25], ["Ta", "2f", 0.5, 0.6741, 0.25], ["O", "4g", 0.2407, 0.1187, 0.5988], ["O", "4g", 0.2846, 0.3979, 0.0628]], "relaxed_in": "r²SCAN+rVV10", "starting_structure": "a measured one from the Crystallography Open Database", "before_relaxation": {"space_group": "P2/c", "cell": {"a": 4.83, "b": 5.775, "c": 5.157, "beta": 91.43}, "sites": [["In", "2e", 0, 0.1784, 0.25], ["Ta", "2f", 0.5, 0.674, 0.25], ["O", "4g", 0.2398, 0.1191, 0.5986], ["O", "4g", 0.2848, 0.397, 0.0632]]}}, "values": {"volume_Å3_per_atom": 11.99, "density_g_per_cm3": 8.3, "formation_energy_eV_per_atom": -2.684, "cohesive_energy_eV_per_atom": 6.41, "band_gap_eV": 4.29, "least_direct_gap_eV": 4.47, "formation_energy_with_spin_orbit_eV_per_atom": -2.68, "band_gap_with_spin_orbit_eV": 4.28, "magnetic_order": "none"}, "measured": ["Measured at an unlisted temperature: a = 4.830 Å, b = 5.775 Å, c = 5.157 Å and β = 91.43° (Malingowski et al., Inorganic Chemistry, 2012; COD 4329321). The relaxed volume is 0.1% larger. In the measured cell, the relaxed fractional coordinates put every atom within 0.01 Å of its measured place."], "notes_on_the_results": {"notes": ["Relaxed InTaO₄: space group P2/c, 12 atoms in the primitive cell, 11.99 Å³ per atom, 8.30 g/cm³", "Neighbours: In has 6 O (2 at 2.12, 2 at 2.15 and 2 at 2.22 Å) [InO₆ octahedron, angles 79 to 106°]. Ta has 6 O (2 at 1.89, 2 at 1.98 and 2 at 2.12 Å) [TaO₆ octahedron, uneven bonds, angles 75 to 101°]. O1 has 1 Ta at 1.89 Å and 2 In at 2.15 and 2.22 Å. O2 has 2 Ta at 1.98 and 2.12 Å and 1 In at 2.12 Å. The shortest Ta–Ta distance is 3.27 Å, In–In 3.30 Å and In–Ta 3.60 Å.", "Formation energy: −2.684 eV per atom, from fcc In (space group Fm-3m), bcc Ta (space group Im-3m) and O₂ molecules.", "Magnetism: no moments survive from a start with parallel spins.", "Band gap (r²SCAN+rVV10): 4.29 eV, indirect, from a point near k = (0.32, 0, −0.25) to a point near k = (0.13, 0, 0.45). The least direct gap is 4.47 eV, at a point near k = (0.08, 0, 0.39). Here k is in the reciprocal axes of the conventional cell.", "Band gap in r²SCAN+rVV10, with spin–orbit coupling: 4.28 eV, against 4.29 eV without it. With it the least direct gap is 4.46 eV.", "In r²SCAN+rVV10 the coupling raises the formation energy by 0.004 eV per atom, to −2.680."]}, "run_times": {"this_calculation": ["r²SCAN+rVV10 single point, 2 runs (12 atoms): 15 s (48 k-points) and 19 s (72 k-points, spin-polarised) on 4 vCPUs.", "r²SCAN+rVV10 single point (12 atoms, 256 k-points): 13 s on 16 vCPUs (AMD EPYC).", "r²SCAN+rVV10 relaxation (12 atoms, 72 k-points, 5 steps): 15 s on 16 vCPUs (AMD EPYC).", "r²SCAN+rVV10 single point with band energies (12 atoms, 72 k-points, bands at 149 k-points): 18 s on 16 vCPUs (Intel Xeon).", "r²SCAN+rVV10 single point with band energies, 2 runs (12 atoms, 72 k-points): 9 s (bands at 20 k-points) and 13 s (bands at 21 k-points) on 4 vCPUs.", "r²SCAN+rVV10+SOC single point with band energies (12 atoms, 48 k-points, bands at 17 k-points): 15 s on 16 vCPUs (AMD EPYC).", "Together these used 20 vCPU-minutes."]}}